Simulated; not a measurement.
{"material": "amorphous SiO₂/largely crystalline HfO₂ with an oxide layer of 50% Bi and 50% La", "family": "dipole layers between amorphous silica and largely crystalline hafnia", "design": {"dopant": "La", "codopant": "Bi", "share": 50}, "added_cations_1e14_per_cm2": {"Bi": 3.63, "La": 3.63}, "method": "Learned potentials made this structure. NEP89 quenched the two films, and PET-MAD relaxed them, and then, with every mass set to 25 u, melted the middle of the stack at 5000 K, held it at 3200 K for 4.5 ps, cooled it to 1400 K in 9 ps and then to 100 K, and relaxed it. r²SCAN at 500 eV (PAW, Γ point, dipole correction) then relaxed it for up to 12 steps, towards 0.12 eV/Å. Atoms tagged 0 stayed where the potentials put them, and those tagged 2 moved as one body. The undoped stacks' and crystalline oxides' values were calculated beforehand in the DFT code, with the same PAW files. A threshold shift is the vacuum step of a blank, which is the same stack with a layer of HfO₂, less this stack's.", "check_against_measurements": "This method missed its check: for six elements, differences between mean shifts were 0.32 V off, where 0.25 was allowed and predicting no change gives 0.44. That supports a large change's direction, and not its size. The other quantities are unchecked. No measured shift was compared for Bi.", "limits": "There is no silicon channel, gate metal or fixed charge, and the layer was put at the interface by hand. The potentials have no explicit long-range electrostatics. PET-MAD's energies favour large dipoles more than r²SCAN's do, so it probably exaggerates differences between layers. The slab's free faces can set its gap. The melt's height is fixed by an assumed volume for each oxide, which the added thickness mostly repeats.", "note": "This is one small glass. Its step scatters from glass to glass by 0.6 to 1.2 V, depending on the layer, so only the mean of many is a prediction. A state's shares are as the DFT code divides it among the atoms, and another division would give other shares.", "zero_of_the_shifts": "The blank only adds HfO₂ to HfO₂, which should shift nothing, yet its vacuum step lies 0.26 ± 0.05 V from that of the stack with no layer, for an unknown cause. So the zero of these shifts is unsure by about that much, and those from the blank were mostly more negative than the measured ones.", "threshold_shift_of_all_cells_V": {"mean": -0.727, "standard_error": 0.077, "cells": 128, "mean_from_the_stack_with_no_layer": -0.463}, "r2SCAN": {"vacuum_step_hafnia_less_silica_eV": -2.064, "slab_gap_eV": 3.714, "highest_filled_state_shares": {"O": 0.86, "Si": 0.01, "Hf": 0.02, "Bi": 0.09, "La": 0.01}, "lowest_empty_state_shares": {"O": 0.45, "Si": 0.01, "Hf": 0.05, "Bi": 0.47, "La": 0.02}, "threshold_shift_V": 0.374, "largest_force_left_eV_per_angstrom": 0.102, "dopants": {"Bi": {"effective_coordination_number": 3.37, "oxygen_bond_angstrom": 2.179, "share_of_its_oxygens_on_Si": 0.45, "share_of_its_oxygens_on_Hf": 0.36}, "La": {"effective_coordination_number": 5.37, "oxygen_bond_angstrom": 2.438, "share_of_its_oxygens_on_Si": 0.7, "share_of_its_oxygens_on_Hf": 0.4}}, "Si_O_Si_bridges": 40, "oxygens_on_one_Si": 16, "O_O_bonds": 0}, "structure_from_the_learned_potentials": {"cell_angstrom": [10.5, 10.5, 30.0], "elements": "O O O O O O O O O Si O O Si Si O Si Si Si O O O O O O O Si O O O O O Si O O O O O O O O O O Si Si Si O Si O O O Si O O O Si Si O O Si Si Si O Si O Si Si O O Si O Si Si O Hf O O O O O O O Hf Hf O O O Hf Hf O Hf O O O Hf Hf O Hf O O O Hf O O O O O O Hf O O O O Hf O O Hf O Hf Hf O O O O Hf O Hf O O O O O Hf O Hf Hf O Hf Hf O Hf O Hf O O O O Bi La O O La O O Bi La La O O O Bi O O O Bi", "tags": "10010001001010111010110111011000110111100011001000000010111011111011000022212112122111212112221111111212121121222111112212211211122222122122212211111111111111111111", "positions_angstrom": [[2.013, 2.725, 10.276], [7.977, 2.748, 7.059], [0.426, 9.484, 7.641], [9.769, 9.064, 12.627], [2.584, 2.646, 5.931], [4.185, 0.449, 6.392], [9.515, 9.741, 5.454], [1.787, 5.443, 10.135], [2.039, 4.202, 7.958], [7.746, 1.691, 8.254], [5.404, 8.869, 13.784], [6.371, 1.012, 7.797], [3.105, 1.973, 9.295], [0.568, 9.525, 6.015], [4.489, 3.244, 13.635], [5.086, 4.416, 9.504], [1.511, 4.107, 11.024], [9.56, 9.828, 8.429], [6.263, 10.202, 10.528], [1.297, 8.131, 5.517], [8.404, 5.991, 10.402], [3.901, 0.69, 9.874], [8.597, 4.931, 5.817], [0.064, 7.089, 11.107], [7.493, 1.975, 9.872], [7.213, 0.035, 16.6], [0.085, 3.268, 6.429], [10.147, 8.673, 17.412], [5.098, 4.396, 11.14], [8.351, 9.051, 7.673], [9.152, 0.88, 8.259], [5.559, 10.349, 7.05], [7.44, 0.463, 18.2], [8.999, 5.921, 12.87], [2.138, 6.81, 7.693], [2.296, 4.246, 12.386], [9.64, 9.354, 9.965], [5.556, 1.876, 11.791], [7.396, 2.918, 16.129], [9.245, 4.48, 8.401], [2.243, 1.184, 8.084], [7.773, 6.522, 7.768], [9.655, 5.802, 11.401], [2.917, 9.111, 11.788], [9.147, 3.828, 6.893], [1.614, 5.299, 5.634], [5.539, 3.436, 12.383], [8.038, 7.598, 5.432], [1.598, 0.23, 5.682], [6.657, 4.666, 9.028], [1.607, 3.85, 6.439], [4.051, 5.562, 8.951], [10.165, 6.702, 6.797], [6.602, 9.758, 5.911], [6.853, 1.104, 11.121], [1.216, 6.734, 6.358], [3.141, 10.428, 12.687], [3.056, 7.82, 12.795], [4.844, 9.874, 9.786], [2.69, 1.112, 6.514], [9.637, 5.922, 14.349], [1.481, 9.219, 11.077], [10.463, 8.709, 11.229], [4.036, 8.782, 10.642], [4.086, 7.958, 14.053], [8.066, 5.465, 8.949], [4.36, 3.018, 8.984], [7.788, 0.765, 12.4], [8.619, 6.443, 6.396], [5.19, 9.317, 8.282], [2.451, 5.576, 8.706], [8.099, 9.102, 6.062], [5.632, 3.943, 22.751], [4.162, 7.444, 24.138], [2.866, 2.197, 24.513], [4.697, 6.882, 19.394], [5.308, 9.193, 24.564], [7.375, 5.663, 20.78], [10.012, 4.296, 19.598], [8.161, 3.945, 22.561], [10.348, 2.634, 17.254], [6.748, 5.693, 23.042], [1.498, 2.196, 23.038], [1.323, 0.479, 18.942], [7.354, 3.789, 18.713], [1.651, 9.205, 20.95], [1.499, 9.195, 23.036], [0.93, 5.814, 18.776], [0.06, 2.193, 24.565], [2.889, 0.469, 20.397], [6.953, 9.205, 20.955], [2.867, 9.198, 24.511], [2.865, 5.699, 24.512], [4.162, 0.443, 24.141], [8.269, 3.684, 20.483], [5.002, 4.329, 19.988], [3.195, 3.855, 20.404], [10.155, 7.132, 19.843], [3.135, 2.015, 15.935], [2.127, 5.706, 20.735], [8.492, 7.432, 17.081], [2.912, 7.445, 22.554], [5.733, 0.617, 16.231], [5.307, 5.693, 24.564], [1.707, 2.288, 20.93], [8.116, 5.696, 24.518], [9.001, 7.259, 15.056], [8.624, 4.125, 17.021], [0.382, 3.946, 22.752], [4.865, 4.871, 17.368], [0.383, 7.446, 22.751], [0.06, 9.195, 24.564], [9.413, 7.445, 24.144], [3.209, 8.727, 15.261], [9.324, 1.876, 20.115], [6.174, 5.617, 18.918], [1.953, 3.972, 18.77], [0.466, 9.06, 19.201], [4.161, 3.943, 24.142], [8.162, 0.445, 22.559], [1.987, 7.681, 18.862], [8.118, 2.197, 24.519], [8.163, 7.444, 22.56], [0.503, 2.475, 19.18], [9.974, 5.874, 17.38], [6.749, 2.195, 23.044], [4.112, 9.486, 20.18], [8.249, 0.421, 15.358], [3.878, 1.957, 19.523], [2.912, 0.445, 22.555], [5.634, 0.445, 22.752], [9.414, 0.444, 24.142], [0.383, 0.445, 22.748], [1.497, 5.697, 23.038], [3.264, 7.699, 20.434], [5.308, 2.194, 24.568], [6.75, 9.195, 23.041], [7.79, 0.42, 20.217], [5.636, 7.444, 22.75], [9.412, 3.944, 24.145], [8.117, 9.197, 24.517], [8.33, 7.669, 20.52], [2.909, 3.945, 22.557], [0.059, 5.695, 24.566], [10.391, 4.334, 11.302], [6.926, 2.148, 20.927], [1.13, 1.361, 15.913], [5.264, 2.57, 17.57], [0.827, 2.655, 14.364], [4.333, 6.46, 14.663], [8.534, 2.502, 14.02], [0.76, 6.086, 14.331], [7.357, 5.738, 17.028], [4.238, 6.828, 16.805], [7.838, 9.123, 13.737], [4.481, 0.815, 14.15], [9.221, 4.561, 15.089], [7.017, 3.697, 12.921], [9.302, 9.538, 20.167], [1.194, 7.79, 15.617], [2.148, 6.245, 16.795], [7.253, 8.898, 16.411], [7.398, 7.433, 18.825], [2.555, 4.18, 14.393]]}, "structure_after_r2SCAN": {"cell_angstrom": [10.5, 10.5, 30.0], "elements": "O O O O O O O O O Si O O Si Si O Si Si Si O O O O O O O Si O O O O O Si O O O O O O O O O O Si Si Si O Si O O O Si O O O Si Si O O Si Si Si O Si O Si Si O O Si O Si Si O Hf O O O O O O O Hf Hf O O O Hf Hf O Hf O O O Hf Hf O Hf O O O Hf O O O O O O Hf O O O O Hf O O Hf O Hf Hf O O O O Hf O Hf O O O O O Hf O Hf Hf O Hf Hf O Hf O Hf O O O O Bi La O O La O O Bi La La O O O Bi O O O Bi", "tags": "10010001001010111010110111011000110111100011001000000010111011111011000022212112122111212112221111111212121121222111112212211211122222122122212211111111111111111111", "positions_angstrom": [[1.999, 2.674, 10.255], [7.977, 2.748, 7.059], [0.426, 9.484, 7.641], [10.025, 9.066, 12.575], [2.584, 2.646, 5.931], [4.185, 0.449, 6.392], [9.515, 9.741, 5.454], [1.838, 5.392, 10.16], [2.039, 4.202, 7.958], [7.746, 1.691, 8.254], [5.796, 9.084, 13.601], [6.371, 1.012, 7.797], [3.12, 1.955, 9.29], [0.568, 9.525, 6.015], [4.568, 3.317, 13.652], [5.083, 4.42, 9.49], [1.521, 4.049, 11.019], [9.56, 9.828, 8.429], [6.377, 10.314, 10.492], [1.297, 8.131, 5.517], [8.402, 5.958, 10.42], [3.943, 0.685, 9.869], [8.597, 4.931, 5.817], [0.119, 7.09, 10.91], [7.526, 2.075, 9.846], [7.752, 0.433, 16.559], [0.085, 3.268, 6.429], [10.814, 9.043, 17.342], [5.048, 4.418, 11.123], [8.351, 9.051, 7.673], [9.152, 0.88, 8.259], [5.559, 10.349, 7.05], [8.013, 0.915, 18.15], [9.218, 6.089, 12.858], [2.138, 6.81, 7.693], [2.282, 4.084, 12.4], [9.754, 9.404, 9.966], [5.657, 1.957, 11.822], [7.952, 3.306, 16.192], [9.245, 4.48, 8.401], [2.243, 1.184, 8.084], [7.773, 6.522, 7.768], [9.718, 5.84, 11.338], [3.109, 9.113, 11.808], [9.147, 3.828, 6.893], [1.614, 5.299, 5.634], [5.577, 3.531, 12.374], [8.038, 7.598, 5.432], [1.598, 0.23, 5.682], [6.657, 4.666, 9.028], [1.607, 3.85, 6.439], [4.051, 5.562, 8.951], [10.165, 6.702, 6.797], [6.602, 9.758, 5.911], [6.946, 1.209, 11.119], [1.216, 6.734, 6.358], [3.267, 10.453, 12.678], [3.371, 7.875, 12.877], [4.95, 9.915, 9.792], [2.69, 1.112, 6.514], [10.012, 6.256, 14.253], [1.693, 9.098, 11.043], [10.639, 8.698, 11.145], [4.253, 8.791, 10.694], [4.56, 8.111, 13.982], [8.066, 5.465, 8.949], [4.358, 3.016, 8.977], [7.948, 0.955, 12.371], [8.619, 6.443, 6.396], [5.19, 9.317, 8.282], [2.451, 5.576, 8.706], [8.099, 9.102, 6.062], [6.421, 4.39, 22.725], [4.952, 7.891, 24.112], [3.656, 2.644, 24.487], [5.395, 7.33, 19.371], [6.098, 9.64, 24.538], [8.119, 6.11, 20.77], [10.746, 4.723, 19.587], [8.951, 4.392, 22.535], [10.88, 3.025, 17.27], [7.538, 6.14, 23.015], [2.287, 2.644, 23.012], [2.027, 0.909, 18.888], [8.055, 4.222, 18.729], [2.358, 9.639, 20.901], [2.288, 9.642, 23.01], [1.593, 6.224, 18.703], [0.849, 2.64, 24.539], [3.6, 0.902, 20.358], [7.718, 9.662, 20.939], [3.657, 9.645, 24.484], [3.655, 6.147, 24.486], [4.951, 0.89, 24.115], [9.019, 4.124, 20.464], [5.726, 4.797, 20.078], [3.91, 4.304, 20.374], [10.883, 7.577, 19.797], [3.013, 2.008, 15.563], [2.846, 6.151, 20.712], [9.096, 7.842, 17.046], [3.702, 7.892, 22.527], [6.277, 1.01, 16.147], [6.096, 6.14, 24.537], [2.426, 2.724, 20.903], [8.906, 6.143, 24.491], [9.437, 7.587, 15.011], [9.249, 4.528, 16.992], [1.171, 4.393, 22.725], [5.509, 5.197, 17.459], [1.172, 7.893, 22.724], [0.85, 9.642, 24.538], [10.202, 7.892, 24.117], [3.763, 8.942, 15.21], [10.055, 2.307, 20.077], [6.853, 6.062, 18.942], [2.648, 4.399, 18.73], [1.196, 9.472, 19.103], [4.95, 4.39, 24.115], [8.952, 0.892, 22.533], [2.705, 8.082, 18.783], [8.908, 2.644, 24.492], [8.953, 7.891, 22.533], [1.232, 2.896, 19.126], [10.578, 6.264, 17.348], [7.539, 2.642, 23.017], [4.81, 9.922, 20.126], [8.827, 0.826, 15.356], [4.594, 2.408, 19.532], [3.701, 0.893, 22.529], [6.423, 0.892, 22.725], [10.204, 0.891, 24.116], [1.173, 0.892, 22.721], [2.287, 6.144, 23.011], [3.951, 8.132, 20.38], [6.098, 2.641, 24.542], [7.539, 9.642, 23.015], [8.527, 0.864, 20.161], [6.425, 7.891, 22.724], [10.201, 4.392, 24.119], [8.907, 9.645, 24.49], [9.071, 8.118, 20.483], [3.699, 4.392, 22.531], [0.849, 6.142, 24.54], [10.398, 4.338, 11.294], [7.679, 2.581, 20.907], [0.999, 1.422, 15.862], [6.097, 2.945, 17.644], [0.688, 2.696, 14.298], [4.939, 6.681, 14.65], [8.724, 2.909, 13.904], [1.124, 6.387, 14.156], [7.961, 6.156, 17.048], [4.805, 7.078, 16.741], [8.175, 9.446, 13.716], [4.6, 0.874, 14.176], [9.673, 4.904, 15.056], [7.036, 3.926, 12.878], [10.022, 9.981, 20.04], [1.725, 8.02, 15.443], [2.681, 6.551, 16.721], [7.808, 9.296, 16.41], [8.094, 7.871, 18.827], [2.587, 4.048, 14.403]]}, "run_times": ["melt and quench of 2 cells with the learned potential PET-MAD, 64 runs (164 atoms): 2,328 to 7,603 s each on 4 vCPUs (AMD EPYC, Intel Xeon).", "r²SCAN relaxation, 128 runs (164 atoms): 131 to 1,027 s each on 16 vCPUs (AMD EPYC, Intel Xeon).", "HSE06 single point, 4 runs (164 atoms): 417 to 1,067 s each on 16 vCPUs (AMD EPYC, Intel Xeon)."]}